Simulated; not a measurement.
{"formula": "Hf2FePt", "space_group": "P4/mmm", "property": "optical response and colour of a metal", "method": {"name": "r²SCAN", "program": "dft", "known_error": "In our tests on 21 metals, its reflectance near 633 nm missed the measured one by 4 percentage points in the median, but by 19 to 28 in copper, TiN and AuAl₂, and in an earlier test by 38 in VN."}, "notes": ["The spectrum is that of independent particles, without local fields or spin–orbit coupling. The free electrons' damping isn't calculated, but taken as 0.1 eV. The transitions between bands are smeared by 0.1 eV, and their lifetimes, which would smooth peaks and dips, are left out.", "A reflectance is a flat surface's at normal incidence, and the colour is that of its mirror reflection in daylight. They and ε are means over polarisations. The film is free-standing and has that mean ε, and the sunlight is AM1.5G. The sphere is far smaller than the wavelength, and a value for a range is a mean over photon energy.", "These are the figures of the magnetic order that is given, and can change much with that order. The plasma energy and colour can be far off if the moments are false.", "The lowest plasmon is taken as the first energy at which ε₁ rises through zero with an ε₂ under 2, or under 5 if that zero is sharp. The strongest peak of energy loss can lie far higher. Over 8 eV ε₁ often grazes zero, so the plasmon can be many eV wide, and another zero could have counted. Its energy hasn't been tested against measurement.", "The remaining notes are on the crystal's structure and ground state.", "r²SCAN puts the magnetic metals Cr, Fe and Co too low in energy beside many of their compounds, so one that has been made can seem unstable, most of all where that element is among its competing phases.", "r²SCAN can give a metal moments that are too large, or that the real one lacks, and can choose the wrong order."], "structure": {"cell": {"a": 3.264, "c": 6.405}, "sites": [["Hf", "2g", 0, 0, 0.2379], ["Fe", "1c", 0.5, 0.5, 0], ["Pt", "1d", 0.5, 0.5, 0.5]], "relaxed_in": "r²SCAN", "starting_structure": "a calculated one from the Alexandria database"}, "values": {"unscreened_plasma_energy_of_free_electrons_eV": 5.33, "least_unscreened_plasma_energy_over_polarisations_eV": 4.73, "polarisation_of_plasmon_and_onset": "across c", "lowest_plasmon_eV": 13.39, "interband_onset_eV": null, "reflectance_percent": {"450 nm": 47, "550 nm": 49, "633 nm": 49, "650 nm": 49}, "permittivity_at_633_nm": {"ε1": 2.5, "ε2": 17}, "interband_ε2": {"0.5 eV": 44, "0.75 eV": 29, "1 eV": 21, "1.25 eV": 18, "1.5 eV": 17, "2 eV": 17, "3 eV": 12, "5 eV": 10}, "colour_CIELAB": {"L*": 75, "a*": 0, "b*": 1, "C*": 1}, "sunlight_absorbed_by_an_opaque_piece_percent": 43, "daylight_through_a_10_nm_film_percent": 27, "width_of_hyperbolic_range_eV": 0.0, "absorption_of_a_small_sphere_in_water_um2_per_um3": {"400 to 700 nm": 16, "700 to 1350 nm": 7.0}, "mean_interband_ε2_from_800_to_2500_nm": 25}, "ground_state": {"method": "r²SCAN", "program": "dft", "energy_above_hull_meV_per_atom": 86, "magnetic_order": "ferromagnetic"}, "notes_on_the_results": {"notes": ["The free electrons' plasma energy is 5.33 eV (5.6 across c and 4.7 along c). The plasmon is given for light polarised across c, where the crystal conducts best. That polarisation's ε₁ first rises through zero at 1.87 eV, but with an ε₂ of 16 that is too damped to count as a plasmon. The lowest zero that is sharp, or has little loss, is the plasmon at 13.39 eV.", "For light polarised across c, the ε₂ of the transitions between bands is already over 1 at 0.3 eV, the lowest energy that is looked at, so no onset is given. A clear window, in which it stays under 1 just above the plasmon, is looked for only where the plasmon lies under 5 eV.", "At 633 nm, depending on the polarisation, it reflects 50% across c and 47% along c, a contrast of 3 points.", "The absorption of a small sphere of it in water has no strong, clear peak between 0.5 and 5 eV, but rises to 40 μm² per μm³ by 5 eV. The sphere's plasmon needs ε₁ near −3.5 and a small ε₂.", "From 1.53 eV to 1.87 eV, ε₁ is negative for one polarisation and positive for another, and that is the widest of several such stretches. But to count as hyperbolic it has to be larger in size than ε₂ in both, and no such range is 0.05 eV wide. Within that stretch it comes nearest at 1.62 eV, where ε is −2.0 + 18i across c and 1.7 + 16i along c."]}, "run_times": {"this_property": ["r²SCAN single point with independent-particle optics (4 atoms, 3,200 k-points, 800-point k-mesh for the optics, 87 bands, k·p interpolation between the k-points, spin-polarised): 3.1 min on 4 vCPUs (Intel Xeon)."]}}